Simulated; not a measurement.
{"series": "Guests put into the same voids of amorphous Ru₇₂B₂₈, in which only the guest changes", "guest": "Au", "host": "amorphous Ru₇₂B₂₈", "what": "One extra Au atom, put in turn into each cell's roomiest void and the roomiest that lies 4.5 Å or more from that, and the lowest way that was found out of the place in which it comes to rest. That can be the site of a host atom, which it has pushed away. These are single hops, often uphill or with neighbours moving too, and not a path across the film.", "method": "Plane-wave PAW DFT in our DFT code, in neutral cells at the host's own lattice, with a Gaussian smearing of 0.1 eV and no vibrational terms. r²SCAN relaxed the atoms to about 0.025 eV/Å, and ran climbing-image elastic bands to 0.06, at the one k-point (¼, ¼, ¼) and without the program's default test that a top has only one unstable direction. Its energies are single points with a search for lower electronic states, on a shifted 2×2×2 mesh, with a smooth cutoff centred on 510 eV, and are extrapolated to no smearing. PBEsol and RPBE have the same structures, scaled to the host's volume in that functional, with no relaxation or search of their own, so a very low barrier can come out negative. They start from r²SCAN's state, or for a foreign guest from V to Ni afresh, with a moment on it.", "search": "The learned potential PET-MAD-S 1.6 let the guest fall, up to six times, to any lower state that it found within 2 Å or behind a barrier under 0.3 eV. It then pulled it in up to 16 directions until it rested in a well 2 Å or more away, and relaxed up to six of those paths. r²SCAN ran up to four of the lowest. From r²SCAN's start, another learned potential then made bands to up to 32 points around the guest, and r²SCAN ran up to three of the lowest. Where r²SCAN met a lower start, both searches proposed again from there, for up to six rounds in all. r²SCAN's lowest band from the last start that moves the guest 1.8 Å or more is given, with any that ends in a well preferred.", "definitions": "The solution energy is the cell's with the guest, less the host's and that of an atom of the guest's element. Where the host relaxed to a lower state once the guest was taken out, that state is the reference (host_settled_by_eV). The barrier is the path's top over its start, and the top over the element is the sum of those two. Any settling of the glass along the path counts in its top and end. Where the guest's resting place includes the chief moves of a still lower state, which the same cell reached once a guest was taken out in another run, that one is the reference (host_settled_in_another_run_by_eV). An element's reference is its crystal, relaxed in each functional: face-centred cubic Au. A rate is (kT/h) exp(−barrier/kT), with that prefactor assumed, for a guest that is already at the start. It ignores the hop back, and so is no rate of diffusion. Neighbours lie within 0.45 Å of the sum of the two covalent radii. Charges and volumes are Bader's, and are null where the program warned of unstable basins at or beside the guest, and for Be, whose charges proved erratic. Moments are Hirshfeld's, and in a host that is otherwise no magnet a small one on the cell alone may be an artefact. atoms_near lists those within 3.6 Å of the guest, by their x, y and z from it in Å. band is at the one k-point, and gives each image's distance of the guest from its start in Å, and its energy in eV. Of the other bands, an unfinished one was usually stopped as too high, so its top is no saddle, and one to no well ends under 0.05 eV below its top. band's_warnings are the program's own codes. estimated_change_at_a_relaxed_volume_eV comes from the pressures and the bulk modulus, and isn't included in any value.", "lab_check": "This missed its check. In 16 scored cases in Pd–Cu–Si and Fe–Ni–B glasses, the main method's mean barrier was on average 58% from the measured activation energy of diffusion (as tabulated by Faupel et al., Rev. Mod. Phys., 2003), and too low in all, where our mark was 25%. So these single hops' barriers and rates shouldn't be taken for those of long-range diffusion. Changes between guests in one glass were off by a mean of 0.84 eV, or 95% of their measured size, and 29 of the 45 over 0.3 eV had the right sign. No solution energy was checked.", "known_errors": "Sites differ, so in nitrides and carbides a case's mean solution energy has a standard error of about 0.24 eV (34% of its typical size), and its mean barrier one of 0.23 eV (18%). In other hosts those are 0.16 eV (26%) and 0.18 eV (16%). A missed path leaves a barrier too high, and a missed site leaves a solution energy too high and usually its barrier too low. A settling of the glass that no run exposed counts as binding, and leaves a solution energy too low. The later rounds of the search lowered the first round's top by over 0.1 eV in 161 of 791 voids. In 5% of hops the motion across the top is chiefly the host's, so the barrier of the guest's own step may differ. In 15 cases, a search twice as hard from another seed moved 90 solution energies by a mean of 0.24 eV (31% of their mean size): 22 down and 14 up by over 0.1 eV, and at worst by 2.0. It moved 88 barriers by a mean of 0.29 eV (22% of their mean size): 22 down and 24 up by over 0.1 eV, and at worst by 2.5. It moved those 15 cases' mean barriers by a mean of 0.16 eV (12% of their mean size). Going from the one k-point to the mesh moved 1309 barriers of voids and vacancies by a mean of 0.05 eV (5% of their mean size), and a 3×3×3 mesh then moved 16 voids' barriers by a mean of 0.02 eV (1% of their mean size). VASP's r²SCAN, on the same structures, differed from 23 barriers by a mean of 0.005 eV (0.5% of their mean size). The test of a top's order left 13 voids' barriers unchanged, 12 of them in metallic glasses. Three more, in trial cells of nitrides, gave no comparison, as the repeat found a lower start. No larger cell was tried.", "the_host": {"cells": "3 periodic cells with no surface, chosen from four or five for a low energy and no strong Bragg peak, though so small a cell can be partly ordered or demixed. Learned potentials quenched them from the melt (NEP89, under 1 GPa, at about 10, 40 and 600 K/ps). The learned PET-MAD-S 1.6 annealed each briefly and kept whichever of 270 or more local disturbances, swaps of unlike atoms among them, lowered it, and r²SCAN relaxed it to about zero stress. Such a glass can still settle further, and a deposited film can be more porous, less pure or crystalline.", "atoms_in_a_cell": {"B": 30, "Ru": 78}, "in_r²SCAN_without_spin": {"density_g_cm3": 10.73, "one_cell's_rough_bulk_modulus_GPa": 310, "states_at_the_Fermi_level_per_eV_and_atom": 0.76, "mean_Bader_charges_e": {"B": -0.12, "Ru": 0.05}}}, "over_the_voids": {"solution_energy_eV": {"count": 6, "mean": {"r²SCAN": 1.9, "PBEsol": 1.87, "RPBE": 1.82}, "r²SCAN's_range": [0.84, 2.6], "r²SCAN's_standard_error": 0.28, "methods'_agreement_beyond_0.05_eV": {"on_each_member's_sign": {"agree": 6, "disagree": 0}, "on_each_pair's_order": {"agree": 13, "disagree": 0, "too_close_to_tell": 2}}}, "barrier_eV": {"count": 6, "mean": {"r²SCAN": 2.39, "PBEsol": 2.47, "RPBE": 2.25}, "r²SCAN's_range": [3.7], "methods'_agreement_beyond_0.05_eV": {"on_each_member's_sign": {"agree": 6, "disagree": 0}, "on_each_pair's_order": {"agree": 13, "disagree": 0, "too_close_to_tell": 2}}}, "top_over_the_element_eV": {"count": 6, "mean": {"r²SCAN": 4.29, "PBEsol": 4.34, "RPBE": 4.07}, "r²SCAN's_range": [3.3, 5.3], "r²SCAN's_standard_error": 0.34, "methods'_agreement_beyond_0.05_eV": {"on_each_member's_sign": {"agree": 6, "disagree": 0}, "on_each_pair's_order": {"agree": 15, "disagree": 0}}}}, "voids": [{"cell": 1, "took_the_site_of_a_host_atom": "Ru", "solution_energy_eV": {"r²SCAN": 1.51, "PBEsol": 1.39, "RPBE": 1.5}, "barrier_eV": {"r²SCAN": 3.7, "PBEsol": 3.92, "RPBE": 3.44}, "top_over_the_element_eV": {"r²SCAN": 5.21, "PBEsol": 5.31, "RPBE": 4.94}, "end_over_start_eV": {"r²SCAN": 2.54, "PBEsol": 2.76, "RPBE": 2.38}, "log10_of_the_hop's_rate_per_s": {"100 °C": {"r²SCAN": -37.0, "PBEsol": -40.1, "RPBE": -33.5, "spread": 6.6}, "400 °C": {"r²SCAN": -14.5, "PBEsol": -16.2, "RPBE": -12.6, "spread": 3.6}}, "in_r²SCAN": {"start's_distance_from_the_void_Å": 2.1, "at_the_start": {"neighbours": {"B": {"count": 2, "shortest_Å": 2.38, "mean_Å": 2.39}, "Ru": {"count": 10, "shortest_Å": 2.69, "mean_Å": 2.82}}, "charge_e": -0.34, "volume_Å³": 16.5, "moment_μB": 0.0, "atoms_near": "B -0.01 -2.37 -0.08; B 1.52 1.85 0.11; B 0.54 -1.05 2.41; Ru 1.12 1.23 -2.11; Ru -1.19 -0.01 -2.45; Ru -1.01 0.52 2.49; Ru 1.67 -1.65 -1.44; Ru -2.13 -1.64 -0.77; Ru -0.46 2.58 1.01; Ru 1.69 0.76 2.15; Ru -1.52 -1.78 1.64; Ru -2.47 1.42 -0.59; Ru 3.05 0.28 -0.31; Ru 2.44 -1.78 1.31; B -2.50 1.94 1.55"}, "host_atoms_displaced_over_1_Å_at_the_start": {"B": 1, "Ru": 1}, "rise_in_the_cell's_pressure_on_insertion_GPa": 4.19, "estimated_change_at_a_relaxed_volume_eV": {"solution_energy": -0.22, "barrier": -0.23}, "at_the_top": {"neighbours": {"B": {"count": 2, "shortest_Å": 2.19, "mean_Å": 2.35}, "Ru": {"count": 9, "shortest_Å": 2.57, "mean_Å": 2.77}}, "charge_e": -0.41, "volume_Å³": 16.6, "moment_μB": 0.0}, "moving_most_across_the_top": "B, 4.7 Å from the guest", "at_the_end": {"neighbours": {"B": {"count": 2, "shortest_Å": 2.27, "mean_Å": 2.44}, "Ru": {"count": 9, "shortest_Å": 2.64, "mean_Å": 2.78}}, "charge_e": -0.4, "volume_Å³": 16.9, "moment_μB": 0.0}, "jump_Å": 2.85, "neighbours_left_behind": 7, "other_atoms_that_moved_over_1_Å": ["Ru 2.7", "B 2.1", "Ru 1.6", "B 1.6", "B 1.6", "B 1.6", "Ru 1.4", "Ru 1.4", "B 1.3", "Ru 1.2", "Ru 1.2", "Ru 1.1", "Ru 1.0"], "band": [[0.0, 0.0], [0.6, 2.26], [1.4, 3.29], [1.8, 3.54], [2.5, 3.64], [2.7, 3.06], [2.9, 2.51]], "other_bands'_tops_eV": ["4.52", "4.63", "3.97 (to no well)", "4.38 (unfinished)", "4.62 (unfinished)"], "moved_with_spin": false, "rise_in_the_cell's_pressure_from_start_to_top_GPa": 1.83}}, {"cell": 1, "solution_energy_eV": {"r²SCAN": 2.6, "PBEsol": 2.58, "RPBE": 2.48}, "barrier_eV": {"r²SCAN": 1.78, "PBEsol": 1.8, "RPBE": 1.65}, "top_over_the_element_eV": {"r²SCAN": 4.38, "PBEsol": 4.38, "RPBE": 4.13}, "end_over_start_eV": {"r²SCAN": 1.58, "PBEsol": 1.67, "RPBE": 1.49}, "log10_of_the_hop's_rate_per_s": {"100 °C": {"r²SCAN": -11.2, "PBEsol": -11.5, "RPBE": -9.4, "spread": 2.1}, "400 °C": {"r²SCAN": -0.2, "PBEsol": -0.4, "RPBE": 0.8, "spread": 1.2}}, "in_r²SCAN": {"start's_distance_from_the_void_Å": 0.6, "at_the_start": {"neighbours": {"B": {"count": 1, "shortest_Å": 2.52, "mean_Å": 2.52}, "Ru": {"count": 11, "shortest_Å": 2.57, "mean_Å": 2.8}}, "charge_e": -0.38, "volume_Å³": 16.6, "moment_μB": 0.0}, "host_atoms_displaced_over_1_Å_at_the_start": {"B": 4, "Ru": 3}, "rise_in_the_cell's_pressure_on_insertion_GPa": 4.68, "estimated_change_at_a_relaxed_volume_eV": {"solution_energy": -0.27, "barrier": -0.08}, "at_the_top": {"neighbours": {"B": {"count": 2, "shortest_Å": 2.31, "mean_Å": 2.33}, "Ru": {"count": 9, "shortest_Å": 2.58, "mean_Å": 2.71}}, "charge_e": -0.41, "volume_Å³": 15.8, "moment_μB": 0.0, "atoms_near": "B -0.86 0.82 1.98; B 0.90 -0.69 -2.07; Ru -1.97 -1.62 -0.35; Ru 0.43 -0.98 2.41; Ru 2.18 -1.48 0.18; Ru 2.03 1.00 -1.41; Ru 1.13 1.68 1.74; B -2.21 0.38 -1.47; Ru -0.55 0.67 -2.55; Ru -0.27 2.60 -0.77; Ru -2.36 1.37 0.41; Ru 0.18 -3.01 -0.40; Ru -0.72 -2.14 -2.64; Ru -2.73 -0.74 2.18"}, "moving_most_across_the_top": "Ru, 3.0 Å from the guest", "at_the_end": {"neighbours": {"B": {"count": 3, "shortest_Å": 2.2, "mean_Å": 2.32}, "Ru": {"count": 11, "shortest_Å": 2.6, "mean_Å": 2.86}}, "charge_e": -0.36, "volume_Å³": 15.8, "moment_μB": 0.0}, "jump_Å": 2.16, "neighbours_left_behind": 4, "other_atoms_that_moved_over_1_Å": ["B 1.9", "B 1.8", "Ru 1.7", "Ru 1.6", "B 1.4", "Ru 1.2"], "band": [[0.0, 0.0], [0.2, 0.4], [0.7, 1.2], [1.2, 1.44], [1.5, 1.66], [1.6, 1.73], [1.6, 1.75], [2.0, 1.28], [2.0, 1.11], [1.9, 1.28], [2.2, 1.39]], "band's_warnings": ["neb_end_point"], "other_bands'_tops_eV": ["2.43 (unfinished)", "3.22 (unfinished)"], "moved_with_spin": false, "rise_in_the_cell's_pressure_from_start_to_top_GPa": 0.65}}, {"cell": 2, "took_the_site_of_a_host_atom": "Ru", "solution_energy_eV": {"r²SCAN": 2.59, "PBEsol": 2.59, "RPBE": 2.53}, "end_over_start_eV": {"r²SCAN": 2.29, "PBEsol": 2.59, "RPBE": 2.21}, "log10_of_the_hop's_rate_per_s": {"100 °C": {"r²SCAN": -23.7, "PBEsol": -28.7, "RPBE": -21.6, "spread": 7.1}, "400 °C": {"r²SCAN": -7.1, "PBEsol": -9.9, "RPBE": -6.0, "spread": 3.9}}, "in_r²SCAN": {"start's_distance_from_the_void_Å": 1.7, "at_the_start": {"neighbours": {"B": {"count": 2, "shortest_Å": 2.27, "mean_Å": 2.38}, "Ru": {"count": 10, "shortest_Å": 2.64, "mean_Å": 2.72}}, "charge_e": -0.48, "volume_Å³": 16.0, "moment_μB": 0.0, "atoms_near": "B 1.88 -0.57 -1.14; B -0.49 1.64 -1.79; Ru 0.64 -2.53 -0.40; Ru -2.04 -1.35 1.07; Ru -1.67 -1.42 -1.54; Ru -1.44 1.06 1.99; Ru 1.36 1.41 1.84; Ru 1.72 -1.17 1.71; Ru 1.73 1.69 -1.26; Ru -0.37 2.77 0.05; Ru -2.53 0.98 -0.73; Ru 0.38 -0.14 -2.78; B 3.37 0.57 -0.45; B -0.87 -1.92 2.80; B -2.35 2.52 0.86"}, "host_atoms_displaced_over_1_Å_at_the_start": {"B": 6, "Ru": 6}, "rise_in_the_cell's_pressure_on_insertion_GPa": 4.77, "estimated_change_at_a_relaxed_volume_eV": {"solution_energy": -0.28, "barrier": -0.46}, "at_the_top": {"neighbours": {"B": {"count": 3, "shortest_Å": 2.29, "mean_Å": 2.4}, "Ru": {"count": 8, "shortest_Å": 2.57, "mean_Å": 2.84}}, "charge_e": -0.33, "volume_Å³": 17.5, "moment_μB": 0.0}, "moving_most_across_the_top": "the guest", "at_the_end": {"neighbours": {"B": {"count": 2, "shortest_Å": 2.44, "mean_Å": 2.52}, "Ru": {"count": 9, "shortest_Å": 2.65, "mean_Å": 2.82}}, "charge_e": -0.25, "volume_Å³": 17.2, "moment_μB": 0.0}, "jump_Å": 2.32, "neighbours_left_behind": 8, "other_atoms_that_moved_over_1_Å": ["Ru 2.7", "B 2.1", "B 1.7", "Ru 1.4", "B 1.3", "Ru 1.2"], "band": [[0.0, 0.0], [0.1, 0.47], [0.1, 0.98], [0.3, 2.21], [0.3, 1.69], [0.3, 2.14], [0.3, 2.4], [0.9, 2.67], [2.0, 1.88], [2.1, 2.24], [2.3, 2.36]], "band's_warnings": ["neb_end_point"], "other_bands'_tops_eV": ["2.83", "2.95", "3.54 (unfinished)", "3.61 (unfinished)"], "moved_with_spin": false, "rise_in_the_cell's_pressure_from_start_to_top_GPa": 2.94}}, {"cell": 2, "took_the_site_of_a_host_atom": "Ru", "solution_energy_eV": {"r²SCAN": 1.64, "PBEsol": 1.64, "RPBE": 1.54}, "barrier_eV": {"r²SCAN": 1.91, "PBEsol": 1.88, "RPBE": 1.87}, "top_over_the_element_eV": {"r²SCAN": 3.55, "PBEsol": 3.52, "RPBE": 3.41}, "end_over_start_eV": {"r²SCAN": 1.06, "PBEsol": 0.98, "RPBE": 1.07}, "log10_of_the_hop's_rate_per_s": {"100 °C": {"r²SCAN": -13.0, "PBEsol": -12.4, "RPBE": -12.3, "spread": 0.7}, "400 °C": {"r²SCAN": -1.2, "PBEsol": -0.9, "RPBE": -0.8, "spread": 0.4}}, "in_r²SCAN": {"start's_distance_from_the_void_Å": 2.1, "at_the_start": {"neighbours": {"B": {"count": 1, "shortest_Å": 2.37, "mean_Å": 2.37}, "Ru": {"count": 11, "shortest_Å": 2.65, "mean_Å": 2.91}}, "charge_e": -0.35, "volume_Å³": 18.0, "moment_μB": 0.0}, "host_atoms_displaced_over_1_Å_at_the_start": {"B": 8, "Ru": 3}, "rise_in_the_cell's_pressure_on_insertion_GPa": 4.77, "estimated_change_at_a_relaxed_volume_eV": {"solution_energy": -0.28, "barrier": -0.06}, "at_the_top": {"neighbours": {"Ru": {"count": 10, "shortest_Å": 2.57, "mean_Å": 2.78}}, "charge_e": -0.37, "volume_Å³": 17.0, "moment_μB": 0.0, "atoms_near": "Ru 1.41 -0.90 1.95; Ru -0.04 2.53 -0.48; Ru 1.48 -0.45 -2.08; Ru -2.02 1.29 1.01; Ru -1.38 -0.88 -2.05; B 0.33 -2.25 -1.37; Ru 0.11 1.62 2.17; Ru -0.52 -2.55 0.83; Ru 2.25 1.95 0.98; Ru 2.04 -2.38 -0.12; Ru -0.91 -0.61 2.95; B -3.17 -0.12 -0.13; Ru -0.46 1.49 -3.00; Ru -2.62 1.60 -1.44; B -1.35 -2.94 -1.15; B 3.34 -0.87 0.65; B 2.32 2.54 -1.07"}, "moving_most_across_the_top": "Ru, 2.6 Å from the guest", "at_the_end": {"neighbours": {"B": {"count": 1, "shortest_Å": 2.31, "mean_Å": 2.31}, "Ru": {"count": 11, "shortest_Å": 2.62, "mean_Å": 2.78}}, "charge_e": -0.43, "volume_Å³": 16.4, "moment_μB": 0.0}, "jump_Å": 2.71, "neighbours_left_behind": 7, "other_atoms_that_moved_over_1_Å": ["Ru 2.8", "B 2.7", "Ru 1.7", "B 1.2", "B 1.2", "Ru 1.1", "Ru 1.0", "B 1.0"], "band": [[0.0, 0.0], [0.2, 0.06], [0.4, 0.28], [0.9, 0.49], [0.8, 0.06], [0.8, 0.66], [1.3, 1.45], [1.8, 1.98], [2.3, 1.66], [2.6, 1.49], [2.7, 1.11]], "other_bands'_tops_eV": ["1.98", "3.71"], "moved_with_spin": false, "rise_in_the_cell's_pressure_from_start_to_top_GPa": 0.44}}, {"cell": 3, "barrier_eV": {"PBEsol": 1.87, "RPBE": 1.66}, "end_over_start_eV": {"PBEsol": -0.46, "RPBE": -0.28}, "log10_of_the_hop's_rate_per_s": {"100 °C": {"r²SCAN": -10.8, "PBEsol": -12.3, "RPBE": -9.6, "spread": 2.7}, "400 °C": {"r²SCAN": 0.0, "PBEsol": -0.8, "RPBE": 0.7, "spread": 1.5}}, "host_settled_in_another_run_by_eV": {"r²SCAN": 0.11}, "in_r²SCAN": {"start's_distance_from_the_void_Å": 1.3, "at_the_start": {"neighbours": {"B": {"count": 2, "shortest_Å": 2.3, "mean_Å": 2.3}, "Ru": {"count": 8, "shortest_Å": 2.65, "mean_Å": 2.77}}, "charge_e": -0.33, "volume_Å³": 16.7, "moment_μB": 0.0, "atoms_near": "B -1.70 1.40 0.65; B 1.95 0.77 -0.96; Ru 0.65 -1.24 2.24; Ru -1.24 1.34 -1.92; Ru -1.65 -1.88 -0.97; Ru -0.74 0.83 2.45; Ru 1.43 -1.55 -1.72; Ru 2.75 -0.59 0.39; Ru 1.81 1.63 1.64; Ru 0.98 2.63 -0.94; B -1.18 2.79 -0.40; B 0.26 -3.14 -0.88; Ru 1.09 0.85 -3.01; B -2.54 -1.96 0.96; Ru -0.84 -3.12 1.13; Ru -3.22 -0.02 1.16; Ru -0.35 3.14 1.38; Ru 1.74 -2.98 0.69; Ru -0.81 -1.07 -3.32"}, "host_atoms_displaced_over_1_Å_at_the_start": {"B": 1}, "rise_in_the_cell's_pressure_on_insertion_GPa": 4.39, "estimated_change_at_a_relaxed_volume_eV": {"solution_energy": -0.27, "barrier": -0.21}, "at_the_top": {"neighbours": {"B": {"count": 2, "shortest_Å": 2.1, "mean_Å": 2.2}, "Ru": {"count": 7, "shortest_Å": 2.56, "mean_Å": 2.73}}, "charge_e": -0.47, "volume_Å³": 17.6, "moment_μB": 0.0}, "moving_most_across_the_top": "the guest", "at_the_end": {"neighbours": {"B": {"count": 1, "shortest_Å": 2.23, "mean_Å": 2.23}, "Ru": {"count": 9, "shortest_Å": 2.51, "mean_Å": 2.77}}, "charge_e": -0.34, "volume_Å³": 16.3, "moment_μB": 0.0}, "jump_Å": 2.53, "neighbours_left_behind": 8, "other_atoms_that_moved_over_1_Å": ["B 2.6", "Ru 2.2", "B 1.8", "B 1.6", "B 1.0"], "band": [[0.0, 0.0], [0.1, 0.75], [0.1, 0.99], [0.1, 0.8], [1.1, 1.66], [1.4, 1.55], [1.9, 1.09], [2.0, 0.53], [2.3, 0.18], [2.4, 0.08], [2.5, -0.4]], "other_bands'_tops_eV": ["1.68", "1.91 (unfinished)"], "moved_with_spin": false, "rise_in_the_cell's_pressure_from_start_to_top_GPa": 1.52}}, {"cell": 3, "doubts": ["Some of these results are doubtful; see the notes after them."], "solution_energy_eV": {"r²SCAN": 0.84, "PBEsol": 0.84, "RPBE": 0.77}, "barrier_eV": {"r²SCAN": 2.46, "PBEsol": 2.24, "RPBE": 2.33}, "top_over_the_element_eV": {"r²SCAN": 3.3, "PBEsol": 3.07, "RPBE": 3.1}, "end_over_start_eV": {"r²SCAN": 2.52, "PBEsol": 2.32, "RPBE": 2.4}, "log10_of_the_hop's_rate_per_s": {"100 °C": {"r²SCAN": -20.3, "PBEsol": -17.3, "RPBE": -18.6, "spread": 3.0}, "400 °C": {"r²SCAN": -5.3, "PBEsol": -3.6, "RPBE": -4.3, "spread": 1.7}}, "in_r²SCAN": {"start's_distance_from_the_void_Å": 0.6, "at_the_start": {"neighbours": {"B": {"count": 1, "shortest_Å": 2.26, "mean_Å": 2.26}, "Ru": {"count": 10, "shortest_Å": 2.68, "mean_Å": 2.8}}, "charge_e": -0.43, "volume_Å³": 17.0, "moment_μB": 0.0}, "host_atoms_displaced_over_1_Å_at_the_start": {"B": 5, "Ru": 6}, "rise_in_the_cell's_pressure_on_insertion_GPa": 4.16, "estimated_change_at_a_relaxed_volume_eV": {"solution_energy": -0.24, "barrier": 0.02}, "at_the_top": {"neighbours": {"B": {"count": 1, "shortest_Å": 2.15, "mean_Å": 2.15}, "Ru": {"count": 10, "shortest_Å": 2.48, "mean_Å": 2.84}}, "charge_e": -0.37, "volume_Å³": 16.8, "moment_μB": 0.0}, "moving_most_across_the_top": "the guest", "at_the_end": {"neighbours": {"B": {"count": 2, "shortest_Å": 2.19, "mean_Å": 2.37}, "Ru": {"count": 9, "shortest_Å": 2.46, "mean_Å": 2.74}}, "charge_e": -0.39, "volume_Å³": 16.4, "moment_μB": 0.0}, "jump_Å": 3.01, "neighbours_left_behind": 8, "other_atoms_that_moved_over_1_Å": ["Ru 1.8", "B 1.5", "Ru 1.2", "B 1.1", "B 1.1", "Ru 1.1"], "band": [[0.0, 0.0], [0.2, 0.13], [0.2, 0.19], [0.1, 0.13], [0.3, 0.66], [1.0, 1.62], [1.4, 2.1], [1.7, 2.34], [1.9, 2.35], [2.6, 2.46], [3.0, 2.4]], "other_bands'_tops_eV": ["2.56", "4.63", "2.97 (to no well)", "3.52 (unfinished)", "5.02 (unfinished)"], "moved_with_spin": false, "rise_in_the_cell's_pressure_from_start_to_top_GPa": -0.23}, "notes_on_the_results": {"doubts": ["The end lies under 0.05 eV below the top, on the band or in the single points, so the guest may fall straight back."]}}], "run_times": ["a search for paths on the learned potential PET-MAD-S 1.6 (109 atoms): 9,023 s on 16 vCPUs (AMD EPYC).", "r²SCAN relaxations and elastic bands in our DFT code, for a guest in a void, 14 runs (109 atoms): 28 to 181 s each on one H100.", "searches for saddles and their ends with a learned potential, and not DFT, 8 runs (109 atoms): 31 to 97 s each on one shared H100.", "searches for lower electronic states, and single points in r²SCAN, PBEsol and RPBE, in our DFT code, 7 runs (108 to 109 atoms): 31 to 100 s each on one H100.", "a search for paths on the learned potential PET-MAD-S 1.6, 3 runs (109 atoms): 2,220 to 2,558 s each on 4 vCPUs (AMD EPYC, Intel Xeon).", "r²SCAN relaxation of an element's crystal in our DFT code (1 atoms): 7 s on 8 vCPUs (AMD EPYC).", "PBEsol relaxation of an element's crystal in our DFT code (1 atoms): 7 s on 8 vCPUs (AMD EPYC).", "RPBE relaxation of an element's crystal in our DFT code (1 atoms): 7 s on 8 vCPUs (AMD EPYC).", "searches for lower electronic states, and single points in r²SCAN, PBEsol and RPBE, in our DFT code, 2 runs (108 atoms): 33 to 41 s each on one H200."]}